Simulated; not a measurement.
{"formula": "Ba3Sr2Mg2", "space_group": "R-3m", "property": "magnetic ground state among collinear orders", "method": {"name": "r²SCAN", "program": "dft", "known_error": "On metals with no moment on V to Ni or in an f shell in our tests, it told rightly whether a magnet has a net moment or is an antiferromagnet in 4 of 7, gave moments to 7 of 18 that have no magnetic order, and made weak magnets' moments several times too large. Its competing phases and elements may have used any of our builds. Put on one zero, their energies agreed within 0.13 meV per atom in nine of ten, but about one magnetic run in fifty ended in another state."}, "notes": ["The moments are spins alone, and a site's is that within a sphere whose radius is about 0.4 of its atom's shortest bond.", "A label such as Ba1 counts that element's sites, in the structure's order."], "caution": "Some of these results are doubtful; see the notes after them.", "structure": {"cell": {"a": 6.386, "c": 28.219}, "sites": [["Ba", "3a", 0, 0, 0], ["Ba", "6c", 0, 0, 0.1474], ["Sr", "6c", 0, 0, 0.4111], ["Mg", "6c", 0, 0, 0.2756]], "relaxed_in": "r²SCAN", "starting_structure": "a calculated one from the Alexandria database"}, "values": {"magnetic_order": "antiferromagnetic", "kind_of_order_is_decided_in_this_method": true, "net_moment_μB_per_formula_unit": 0.0}, "ground_state": {"method": "r²SCAN", "program": "dft", "energy_above_hull_meV_per_atom": 70}, "notes_on_the_results": {"notes": ["By their coarse meshes of k-points, the list's energies can be several meV off.", "Spins are opposed in all of the Ba2–Mg pairs at 3.62 Å and in 1/3 of the Ba2–Ba2 pairs at 3.84 Å. Only some starts reach its moments, and DFT often gives such a metal moments that the real one lacks, so this one's may not be real.", "This is the lowest state found from seven collinear starts. The list's distances and energies, per Ba or Mg atom, are from rougher runs with fewer k-points, on the structure relaxed from parallel spins. With the two compared states relaxed and with the full k-points, this state lies 6.0 meV per Ba or Mg atom below parallel spins.", "In its magnetic order, a distortion strains the crystal by up to 0.8% and shifts atoms by up to 0.02 Å, which is averaged out in the structure that is given."]}}